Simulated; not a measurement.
{"material": "amorphous MgSnO₃ on Ge", "family": "amorphous insulators on silicon, germanium and other cubic channels", "design": {"channel": "Ge", "host": "Sn", "guest": "Mg", "share": 0.5, "nitrogen": 0}, "what": "one cell of amorphous MgSnO₃", "formula": "Mg24Sn24O72", "method": "Quenched from the melt with the learned potential PET-MAD, which also gave the vibrations, and relaxed with its cell in r²SCAN (our DFT code). The gap with vibrations is from one snapshot, so its difference from the gap at rest is noisy. A gap is at Γ. It passes over one filled level for every 20 anions, and up to as many empty ones that are spread over fewer than ten atoms. The optical permittivity is from r²SCAN in VASP.", "check_against_measurements": {"summary": "This method failed its check, against internal photoemission from one group on 12 channels and photoemission from seven groups on silicon. Between channels, a change in the insulator's conduction edge over the channel's valence edge was 0.68 eV off (root mean square), where 0.5 was allowed and predicting no change gives 0.70. A change of insulator was 0.69 eV off for electrons, against 0.64, and 0.87 for holes, against 0.92. Without silica, both were about twice as far off as predicting no change. Against internal photoemission, the conduction edges of insulators other than silica lay 0.5 eV too low on silicon, on average, and 0.5 eV too high on germanium. Barriers for holes were 0.7 eV too high on average, and Al₂O₃'s and HfO₂'s on silicon 0.9 to 2.3 eV too high. Nine of the alloy channels weren't compared, SiGe among them. The channel's gap, which the barrier for electrons subtracts, is unchecked, as are the density, the permittivity and the bonds.", "properties": {}}, "caveats": ["By our own rule, a cell is partly crystallised if its cations' strongest Bragg peak is over half a perfect crystal's. Glassy ones have 0.15 to 0.4 of it, and some lie between.", "The hybrid's gaps of these glasses can miss those of real films by about 2 eV either way. Silica's is 9.9 eV against a measured 8.9 (Afanas'ev and Stesmans, 2000)."], "quench_ps": 14.4, "partly_crystallised": false, "density_g_cm3": 5.145, "optical_permittivity_zz": 3.583, "gap_ev": {"r2scan": 2.187, "hse06": 3.213, "dielectric_dependent_pbe0": 4.221, "dielectric_dependent_pbe0_with_vibrations": 4.025}, "cations": {"Mg": {"anions_around": 5.0, "median_bond_angstrom": 2.06}, "Sn": {"anions_around": 5.708, "median_bond_angstrom": 2.067}}, "largest_force_left_ev_angstrom": 0.023, "structure_from_learned_potential": {"lattice_angstrom": [[11.437, 0.0, 0.0], [0.0, 11.437, 0.0], [0.0, 0.0, 11.437]], "sites_fractional": [["O", 0.7163, 0.0049, 0.9428], ["O", 0.5961, 0.9418, 0.2672], ["O", 0.3013, 0.7078, 0.1431], ["O", 0.3898, 0.9601, 0.8114], ["Mg", 0.0441, 0.8332, 0.2487], ["O", 0.1195, 0.9004, 0.7772], ["Mg", 0.6897, 0.7256, 0.2545], ["O", 0.8777, 0.3015, 0.098], ["Mg", 0.8673, 0.6298, 0.0614], ["O", 0.1853, 0.2907, 0.5608], ["O", 0.0276, 0.5048, 0.4886], ["O", 0.3639, 0.6657, 0.7904], ["Sn", 0.3518, 0.514, 0.7135], ["O", 0.8216, 0.7492, 0.625], ["Mg", 0.7503, 0.1691, 0.5258], ["O", 0.6869, 0.3163, 0.605], ["Mg", 0.4042, 0.7608, 0.2596], ["Mg", 0.093, 0.8013, 0.9332], ["Mg", 0.4595, 0.8045, 0.748], ["Mg", 0.0396, 0.7874, 0.6772], ["Sn", 0.5469, 0.5154, 0.1589], ["O", 0.9866, 0.5293, 0.1466], ["Sn", 0.0027, 0.0405, 0.8257], ["Sn", 0.0571, 0.3257, 0.4475], ["O", 0.6682, 0.2462, 0.9999], ["Mg", 0.2011, 0.0957, 0.2666], ["Sn", 0.8364, 0.638, 0.7898], ["O", 0.7985, 0.7401, 0.9379], ["Mg", 0.3297, 0.1828, 0.5175], ["O", 0.2452, 0.4057, 0.7947], ["O", 0.0256, 0.7496, 0.0925], ["Sn", 0.2482, 0.0072, 0.7327], ["O", 0.5898, 0.5219, 0.5357], ["O", 0.682, 0.4084, 0.1577], ["O", 0.7267, 0.9807, 0.4887], ["O", 0.0781, 0.1542, 0.3831], ["Sn", 0.5486, 0.9092, 0.5078], ["Mg", 0.9021, 0.7841, 0.4629], ["O", 0.5088, 0.0427, 0.0156], ["O", 0.2516, 0.8434, 0.9652], ["O", 0.8825, 0.521, 0.924], ["O", 0.1601, 0.9292, 0.3459], ["Sn", 0.7399, 0.2531, 0.2074], ["Sn", 0.7413, 0.1663, 0.8506], ["O", 0.4008, 0.8968, 0.362], ["O", 0.1652, 0.1246, 0.8639], ["O", 0.0636, 0.1117, 0.6711], ["O", 0.8188, 0.6618, 0.3718], ["O", 0.4485, 0.2968, 0.5738], ["O", 0.4912, 0.0732, 0.4729], ["O", 0.6953, 0.2624, 0.3814], ["Mg", 0.6521, 0.0074, 0.1158], ["Sn", 0.2709, 0.8437, 0.4695], ["O", 0.6082, 0.8996, 0.6929], ["O", 0.0153, 0.3803, 0.7455], ["O", 0.5575, 0.1771, 0.2038], ["O", 0.8131, 0.5229, 0.6485], ["O", 0.4693, 0.4276, 0.3384], ["O", 0.8823, 0.9099, 0.801], ["Sn", 0.3502, 0.7019, 0.9687], ["Sn", 0.1807, 0.5856, 0.4516], ["Mg", 0.2939, 0.4398, 0.9928], ["Sn", 0.0369, 0.3562, 0.1398], ["O", 0.782, 0.1011, 0.6864], ["Sn", 0.7829, 0.926, 0.6556], ["O", 0.9105, 0.1723, 0.8846], ["Mg", 0.362, 0.9599, 0.0084], ["O", 0.1383, 0.7417, 0.5408], ["O", 0.9341, 0.9137, 0.3535], ["O", 0.226, 0.466, 0.158], ["O", 0.011, 0.6731, 0.8003], ["O", 0.2231, 0.9988, 0.5525], ["O", 0.7769, 0.861, 0.1518], ["O", 0.3305, 0.038, 0.1637], ["Sn", 0.3176, 0.3517, 0.2646], ["O", 0.4898, 0.4245, 0.7734], ["Mg", 0.6442, 0.4691, 0.7078], ["Mg", 0.557, 0.979, 0.86], ["Mg", 0.7221, 0.6364, 0.5232], ["Sn", 0.5009, 0.2152, 0.0414], ["O", 0.4589, 0.5625, 0.0077], ["O", 0.6618, 0.6142, 0.7992], ["O", 0.205, 0.4198, 0.3777], ["Mg", 0.0569, 0.4987, 0.8762], ["Sn", 0.0504, 0.0114, 0.4718], ["O", 0.3157, 0.6879, 0.3888], ["Mg", 0.7747, 0.9668, 0.3094], ["O", 0.9118, 0.2625, 0.5342], ["Mg", 0.2069, 0.2129, 0.0002], ["O", 0.0874, 0.6643, 0.3105], ["O", 0.3724, 0.2524, 0.9261], ["O", 0.1168, 0.36, 0.9796], ["Mg", 0.4723, 0.6129, 0.4429], ["Sn", 0.4521, 0.2555, 0.7517], ["O", 0.9598, 0.9118, 0.5789], ["Mg", 0.6245, 0.6802, 0.9525], ["O", 0.3293, 0.5484, 0.5516], ["O", 0.335, 0.1913, 0.3439], ["Sn", 0.1443, 0.6227, 0.1408], ["O", 0.1749, 0.2384, 0.1698], ["O", 0.3114, 0.1693, 0.6954], ["Sn", 0.145, 0.2649, 0.7272], ["O", 0.6013, 0.7513, 0.4642], ["Sn", 0.8445, 0.8963, 0.9935], ["O", 0.687, 0.6253, 0.1053], ["O", 0.7561, 0.3435, 0.8121], ["O", 0.9678, 0.3673, 0.3044], ["Mg", 0.9448, 0.5454, 0.3289], ["O", 0.4005, 0.8385, 0.5903], ["Sn", 0.8601, 0.3574, 0.6687], ["Mg", 0.7857, 0.3887, 0.9819], ["O", 0.5291, 0.6471, 0.2717], ["O", 0.0066, 0.9546, 0.986], ["O", 0.5709, 0.1456, 0.8004], ["Sn", 0.4588, 0.0549, 0.2931], ["O", 0.5024, 0.8019, 0.9338], ["O", 0.195, 0.5949, 0.9637], ["O", 0.4244, 0.3624, 0.1181], ["O", 0.7852, 0.0915, 0.1981], ["Sn", 0.5758, 0.3593, 0.4698]]}, "structure_after_r2scan": {"lattice_angstrom": [[11.29, 0.248, -0.003], [0.248, 11.478, -0.096], [-0.003, -0.096, 11.423]], "sites_fractional": [["O", 0.7136, 0.0169, 0.9356], ["O", 0.5884, 0.9417, 0.2575], ["O", 0.315, 0.6539, 0.1559], ["O", 0.3949, 0.954, 0.8432], ["Mg", 0.0433, 0.8375, 0.2413], ["O", 0.1355, 0.898, 0.7698], ["Mg", 0.7233, 0.7122, 0.2306], ["O", 0.8558, 0.3219, 0.0973], ["Mg", 0.8916, 0.635, 0.0451], ["O", 0.1874, 0.274, 0.5457], ["O", 0.0059, 0.4995, 0.4875], ["O", 0.4023, 0.6799, 0.8019], ["Sn", 0.3284, 0.5292, 0.7601], ["O", 0.8328, 0.7533, 0.6263], ["Mg", 0.752, 0.1771, 0.5331], ["O", 0.6868, 0.3302, 0.6029], ["Mg", 0.4609, 0.8108, 0.2161], ["Mg", 0.1045, 0.8014, 0.929], ["Mg", 0.5238, 0.7586, 0.7081], ["Mg", 0.0298, 0.7965, 0.6814], ["Sn", 0.5571, 0.5185, 0.1681], ["O", 0.9875, 0.5285, 0.1455], ["Sn", 0.0118, 0.0374, 0.8093], ["Sn", 0.0534, 0.3234, 0.4417], ["O", 0.6595, 0.2771, 0.0144], ["Mg", 0.1906, 0.0886, 0.2532], ["Sn", 0.837, 0.6539, 0.7839], ["O", 0.798, 0.7487, 0.9369], ["Mg", 0.3326, 0.1819, 0.4977], ["O", 0.2861, 0.3499, 0.7704], ["O", 0.0412, 0.7387, 0.0881], ["Sn", 0.2843, 0.9772, 0.7171], ["O", 0.605, 0.5297, 0.5151], ["O", 0.6712, 0.4149, 0.2599], ["O", 0.7077, 0.9723, 0.486], ["O", 0.0735, 0.1514, 0.3771], ["Sn", 0.5346, 0.9113, 0.5085], ["Mg", 0.9292, 0.7825, 0.4585], ["O", 0.5076, 0.0532, 0.0207], ["O", 0.2583, 0.8218, 0.9892], ["O", 0.8855, 0.5289, 0.9063], ["O", 0.1611, 0.9216, 0.3393], ["Sn", 0.7311, 0.2536, 0.2047], ["Sn", 0.7411, 0.1814, 0.8571], ["O", 0.4184, 0.8496, 0.3796], ["O", 0.1698, 0.1196, 0.8366], ["O", 0.0397, 0.1175, 0.6535], ["O", 0.8222, 0.673, 0.371], ["O", 0.4571, 0.2986, 0.5369], ["O", 0.4655, 0.0665, 0.4566], ["O", 0.6901, 0.2291, 0.383], ["Mg", 0.6487, 0.9939, 0.1043], ["Sn", 0.2639, 0.832, 0.4632], ["O", 0.6063, 0.9159, 0.7006], ["O", 0.0248, 0.3729, 0.7349], ["O", 0.5437, 0.199, 0.2047], ["O", 0.8108, 0.5303, 0.6539], ["O", 0.4614, 0.4615, 0.3465], ["O", 0.8862, 0.912, 0.7943], ["Sn", 0.3694, 0.6866, 0.984], ["Sn", 0.1605, 0.582, 0.4858], ["Mg", 0.277, 0.4061, 0.0046], ["Sn", 0.0256, 0.3468, 0.1323], ["O", 0.764, 0.1075, 0.6903], ["Sn", 0.7779, 0.9328, 0.6509], ["O", 0.913, 0.1622, 0.888], ["Mg", 0.3747, 0.9437, 0.0141], ["O", 0.1032, 0.7536, 0.5287], ["O", 0.9318, 0.9185, 0.3508], ["O", 0.2032, 0.4352, 0.1626], ["O", 0.0152, 0.6835, 0.809], ["O", 0.2106, 0.9868, 0.5473], ["O", 0.7823, 0.8582, 0.1409], ["O", 0.3385, 0.9964, 0.184], ["Sn", 0.3292, 0.3751, 0.2771], ["O", 0.4866, 0.4412, 0.7494], ["Mg", 0.6376, 0.49, 0.6928], ["Mg", 0.5505, 0.0097, 0.8474], ["Mg", 0.7345, 0.6431, 0.5215], ["Sn", 0.4934, 0.226, 0.0349], ["O", 0.5074, 0.5664, 0.0041], ["O", 0.6528, 0.6485, 0.7876], ["O", 0.205, 0.431, 0.3912], ["Mg", 0.055, 0.495, 0.8577], ["Sn", 0.046, 0.0177, 0.4742], ["O", 0.3131, 0.66, 0.4523], ["Mg", 0.77, 0.9708, 0.306], ["O", 0.9064, 0.27, 0.5275], ["Mg", 0.1721, 0.198, 0.9843], ["O", 0.0823, 0.6639, 0.3201], ["O", 0.3334, 0.2451, 0.9801], ["O", 0.103, 0.3631, 0.9699], ["Mg", 0.4872, 0.6347, 0.4255], ["Sn", 0.4482, 0.2747, 0.7112], ["O", 0.9466, 0.9253, 0.5766], ["Mg", 0.632, 0.6827, 0.9662], ["O", 0.1984, 0.5539, 0.6541], ["O", 0.3233, 0.2046, 0.319], ["Sn", 0.1464, 0.6097, 0.1648], ["O", 0.1166, 0.1927, 0.1403], ["O", 0.3387, 0.1409, 0.6709], ["Sn", 0.1524, 0.2462, 0.71], ["O", 0.5841, 0.7453, 0.5326], ["Sn", 0.849, 0.9069, 0.981], ["O", 0.722, 0.5887, 0.0958], ["O", 0.761, 0.3502, 0.8158], ["O", 0.9657, 0.3658, 0.2987], ["Mg", 0.9386, 0.5412, 0.3254], ["O", 0.386, 0.8607, 0.6124], ["Sn", 0.8615, 0.3637, 0.6684], ["Mg", 0.7788, 0.4194, 0.9784], ["O", 0.5578, 0.6672, 0.2652], ["O", 0.0145, 0.9513, 0.9774], ["O", 0.5544, 0.1853, 0.8223], ["Sn", 0.461, 0.0702, 0.2816], ["O", 0.5008, 0.8008, 0.0397], ["O", 0.2483, 0.554, 0.9213], ["O", 0.4331, 0.391, 0.1249], ["O", 0.7733, 0.0888, 0.1837], ["Sn", 0.5946, 0.3708, 0.4458]]}, "run_times": ["r²SCAN and HSE06 on the channel's crystal in our DFT code (8 atoms): 44 s on 16 vCPUs (Intel Xeon).", "melt, quench and vibrations of the glass with PET-MAD, 6 runs (120 atoms): 2,056 to 3,907 s each on 4 vCPUs (AMD EPYC).", "r²SCAN relaxation of the glass in our DFT code, 6 runs (120 atoms): 142 to 683 s each on 16 vCPUs (AMD EPYC, Intel Xeon).", "levels of the glass in our DFT code, once with HSE06 and twice with dielectric-dependent PBE0, 6 runs (120 atoms): 348 to 706 s each on 16 vCPUs (AMD EPYC, Intel Xeon).", "melt and quench of the insulator on the channel with PET-MAD, 10 runs (249 atoms): 599 to 1,864 s each on 16 vCPUs (AMD EPYC, Intel Xeon).", "r²SCAN relaxation of the stack in our DFT code, 10 runs (249 atoms): 312 to 778 s each on 16 vCPUs (AMD EPYC, Intel Xeon)."]}